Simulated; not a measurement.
{"formula": "NiSi", "space_group": "Pmmn", "property": "surface energy and work function", "of": {"face": "(0 1 0)", "termination": "NiSi, with NiSi at 1.64 Å beneath it as cut"}, "method": {"name": "r²SCAN on a slab", "program": "dft", "known_error": "In our r²SCAN tests, work functions were 0.2 eV too low on average and up to 0.7 (37 faces of 16 crystals), and five elements' mean surface energies within 21% of measurement; compounds' are untested."}, "notes": ["The slab has no spin, so any moment that Ni would take up at the face is left out.", "The surface stress is rough: in our test on one face of a metal, it went from 0.8 to 1.9 N/m with the mesh and the thickness.", "The cut breaks 28.9 Ni–Si (2.37 Å), 14.5 Ni–Ni (2.65 Å) and 14.5 Si–Si (2.65 Å) bonds per nm², for the two new faces together.", "The slab is bare and stoichiometric. A learned potential (PET-OMat) chose its cut and starting positions, from which r²SCAN relaxed it. A reconstruction may have been missed, and no other thickness was tried.", "The remaining notes are on the crystal's structure and ground state.", "The measured crystal that matches it was made under high pressure, and may be only metastable at normal pressure.", "A real form can lie above another if it is made at high pressure or temperature. DFT can also misrank two forms, as r²SCAN puts rutile above anatase, and hcp Co above bcc."], "values": {"surface_energy_J_per_m2": 1.75, "work_function_eV": 4.95, "tensile_surface_stress_averaged_over_directions_N_per_m": 1.2, "outer_atoms_move_out_from_slab_middle_A": {"Ni": -0.17, "Si": -0.03}}, "measured": ["Measured on NiSi (Pnma): work function 4.84 eV.", "Measured on NiSi (Pnma): work function 4.7 eV."], "structure": {"origin_choice": 2, "cell": {"a": 2.963, "b": 3.272, "c": 4.669}, "sites": [["Ni", "2a", 0.25, 0.25, 0.1569], ["Si", "2a", 0.25, 0.25, 0.6566]], "relaxed_in": "r²SCAN", "starting_structure": "a measured one from the Crystallography Open Database", "slab": {"atoms": 20, "thickness_A": 16.4, "surface_cell": {"a": 2.96, "b": 4.67, "gamma": 90.0}}}, "ground_state": {"method": "r²SCAN", "program": "dft", "energy_above_hull_meV_per_atom": 61, "magnetic_order": "none"}, "notes_on_the_results": {"notes": ["Another cut of this face gives 1.66 J/m².", "The remaining notes are on the crystal's structure and ground state.", "The crystal lies 61 meV per atom above another structure of this formula, a measured one (COD 2300558) in space group Pnma."]}, "run_times": {"this_property": ["The learned potential PET-OMat, first guess at the structure, which DFT may not use (4 atoms): 8 s on 4 vCPUs (AMD EPYC).", "The learned potential PET-OMat, screening and relaxations of candidate slabs, 3 runs (at most 112 atoms): from 31 s (1 face) to 1.7 min (12 faces) on 16 vCPUs, summing to 2.8 min.", "r²SCAN relaxation in a fixed cell, 4 runs (cell with vacuum): from 10 s (12 atoms, 156 k-points, 4 steps) to 2.0 min (40 atoms, 56 k-points, 8 steps) on 16 vCPUs, summing to 3.1 min.", "r²SCAN single point, 4 runs: from 11 s (8 atoms, 2,400 k-points) to 1.7 min (40 atoms, 120 k-points, cell with vacuum) on 16 vCPUs, summing to 3.3 min.", "r²SCAN single point, 4 runs: from 16 s (4 atoms, 4,522 k-points) to 31 s (4 atoms, 4,680 k-points) on 4 vCPUs (AMD EPYC), summing to 91 s.", "Together these used 2.6 vCPU-hours.", "These runs were for 4 cuts of its faces together."]}}